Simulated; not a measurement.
{"formula": "Ge3N4", "space_group": "P6_3/m", "property": "the cohesive energy", "method": {"name": "diffusion Monte Carlo on cohesion, starting from the crystal as relaxed in r²SCAN", "program": "QMCPACK 4.4.0; Quantum ESPRESSO 7.5", "as_run": ["QMCPACK calculated the energy by diffusion Monte Carlo, with the nodes of LDA's orbitals, for the structure that r²SCAN relaxed, and moved no atom."], "by_quantity": ["cohesive energy: diffusion Monte Carlo"], "in_general": "Fixed-node diffusion Monte Carlo on LDA's orbitals with ccECP pseudopotentials, extrapolated from two supercells and two time steps, without vibrations or spin–orbit coupling. In our tests this set-up missed twelve simple crystals' measurements without zero-point energy (Goldzak et al., 2022) by 0.05 eV per atom on average and 0.12 at most. r²SCAN's average was 0.06. This set-up missed some compounds of Ti or later groups' metals by up to 0.8. Quantum ESPRESSO gives the crystal's orbitals and size corrections, and QMCPACK its energy. The free atoms are QMCPACK's on PySCF's orbitals, or PySCF's alone for H, Li, Be, Na and Mg. Our own scripts extrapolate the energies.", "caveats": ["In our tests, compounds of Ga, Ge, In, Sn, Pb and Bi, whose pseudopotentials have the outer d shell in the core, were bound from 0.5 eV too strongly to 1.2 too weakly for each such atom, so the cohesive energy of Ge₃N₄ may be off by up to 0.51 eV per atom, beyond its error.", "Spin–orbit coupling, which is left out, lowers the free atoms by about 0.05 eV per atom, by measured or calculated levels, so the cohesive energy of Ge₃N₄ is too high by up to about that much, here and in a functional alike.", "The error is that of the walks' statistics and of the extrapolation from two supercells to an endless crystal, with an allowance for the fixed nodes and the pseudopotentials. That allowance, 0.06 eV per atom, mostly cancels between two forms of one formula. But a run scatters by about 0.02, or about its statistical error where that is larger, and such scatter doesn't cancel."]}, "notes": ["QMCPACK calculated the energy by diffusion Monte Carlo, with the nodes of LDA's orbitals, for the structure that r²SCAN relaxed, and moved no atom.", "The error is that of the walks' statistics and of the extrapolation from two supercells to an endless crystal, with an allowance for the fixed nodes and the pseudopotentials. That allowance, 0.06 eV per atom, mostly cancels between two forms of one formula. But a run scatters by about 0.02, or about its statistical error where that is larger, and such scatter doesn't cancel. The statistical error is a chosen aim, which longer walks would lower."], "caution": "Some of these results are doubtful; see the notes after them.", "values": {"cohesive_energy_by_diffusion_Monte_Carlo_in_eV_per_atom": 4.7, "correction_by_diffusion_Monte_Carlo_to_the_cohesive_energy_in_eV_per_atom": null}, "structure": {"cell": {"a": 8.044, "c": 3.08}, "sites": [["Ge", "6h", 0.1714, 0.4063, 0.25], ["N", "2c", "1/3", "2/3", 0.25], ["N", "6h", 0.3306, 0.3028, 0.25]], "relaxed_in": "r²SCAN", "starting_structure": "a calculated one from the Materials Project"}, "notes_on_the_results": {"notes": ["Cohesive energy by diffusion Monte Carlo: 4.70 ± 0.07 eV per atom, from free atoms with the same pseudopotentials, without zero-point motion.", "r²SCAN itself gives 4.56 eV per atom. The difference, 0.14, doesn't count as a correction, since this set-up may have a larger error for such a compound.", "The walks were in supercells of 28 and 84 atoms at a time step of 0.025 Ha⁻¹, and in the smaller at 0.05 too. Their cohesive energies were first corrected in LDA, by +0.115 and +0.000 eV per atom for their k-points, and by −0.242 and −0.081 for their size, after Kwee, Zhang and Krakauer (2008). The extrapolation to an endless crystal then changes the larger's by +0.022, and that to no time step by −0.034. The walks' statistics alone give an error of 0.025. In our tests, compounds of Ga, Ge, In, Sn, Pb and Bi, whose pseudopotentials have the outer d shell in the core, were bound from 0.5 eV too strongly to 1.2 too weakly for each such atom, so the cohesive energy of Ge₃N₄ may be off by up to 0.51 eV per atom, beyond its error. Spin–orbit coupling, which is left out, lowers the free atoms by about 0.05 eV per atom, by measured or calculated levels, so the cohesive energy of Ge₃N₄ is too high by up to about that much, here and in a functional alike."], "on_the_method": {"uncertainty_of_the_calculation": {"cohesive energy": "0.07 eV per atom"}}}, "run_times": {"this_calculation": ["Quantum ESPRESSO, LDA ground states without and with the KZK finite-size correction (14 atoms, 96 k-points, 300 Ry cutoff): 3.1 min on 16 vCPUs (Intel Xeon)."]}}